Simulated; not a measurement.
{"formula": "W3MoS8", "space_group": "P-6m2", "property": "lattice thermal conductivity", "of": {"temperature_K": 600}, "method": {"name": "the phonons' Boltzmann equation with three-phonon, four-phonon and isotope scattering, and wave-like tunnelling between branches, on forces from r²SCAN+rVV10", "program": "The DFT code, phono3py 4.13 and FourPhonon 1.3, with our own scripts for the force constants", "known_error": "In our test of r²SCAN+rVV10 near 300 K on 14 crystals of layers or chains, and none of molecules, it was typically a factor of 1.4 from the measured value, and mostly too high."}, "notes": ["W and Mo are ordered here on sites with like surroundings, over which a real sample may mix them at random. The conductivity is the ordered model's. Scattering by disorder is left out, so the disordered alloy's may be several times lower, above all where it mixes unlike masses.", "The conductivity is a mean over directions, for the perfect lattice as it is at 0 K, whether or not that survives to this temperature.", "The force constants were fitted to the forces in 90 randomly displaced supercells, with Born charges found by perturbation theory with r²SCAN.", "Across weak bonds the value is the least sure: in three layered crystals, other random supercells moved it by 11 to 24%, and the ratio of the best direction to the worst by up to 37%.", "The strongest bonds set the cubic forces' share, which says little of a loosely held atom.", "The carriers' medians are weighted by the heat that each mode carries, and that of the free path needn't be the product of the other two. These medians follow whichever modes still carry the heat, so more scattering can raise them.", "The carriers' speed along a direction is only its part that way, and the figures that name no direction are of the mean.", "Branches are counted from the lowest at each wavevector.", "The phonons' mesh has 675 wavevectors, and a listed mode's share of the heat is that of all its equivalent wavevectors together. The modes nearest Γ also stand for the longer waves that the mesh misses, so their shares, and those of the lowest frequencies, depend on the mesh.", "The grains' walls are taken to scatter every phonon.", "Wavevectors q are in the reciprocal axes of the conventional cell.", "The values leave out spin–orbit coupling."], "caution": "Some of these results are doubtful; see the notes after them.", "values": {"conductivity_W_per_m_K": 59, "conductivity_by_axis_W_per_m_K": {"a": 87, "b": 87, "c": 0.71}, "isotopically_pure_conductivity_W_per_m_K": 67, "conductivity_in_100_nm_grains_W_per_m_K": 23, "lattice_thermal_diffusivity_mm2_per_s": 27, "isochoric_heat_capacity_MJ_per_m3_K": 2.19, "heat_carriers": {"median_free_path_nm": 170, "median_speed_km_per_s": 3.0, "median_lifetime_ps": 35, "percent_of_heat_capacity_that_carries_half_the_heat": 5.1}, "heat_carriers_along_the_best_direction": {"median_speed_km_per_s": 2.5, "median_lifetime_ps": 35, "percent_of_heat_capacity_that_carries_half_the_heat": 3.3}, "heat_carriers_along_the_worst_direction": {"median_speed_km_per_s": 1.4, "median_lifetime_ps": 82, "percent_of_heat_capacity_that_carries_half_the_heat": 0.03}, "frequency_below_which_heat_is_carried_cm-1": {"50%": 111, "90%": 150}, "percent_of_heat_by_frequency_cm-1": {"0 to 60": 15, "60 to 80": 14, "80 to 100": 16, "100 to 120": 21, "120 to 140": 21, "140 to 160": 8, "160 to 180": 3, "over 180": 3}, "percent_of_heat_by_branch": {"1": 8, "2": 7, "3": 7, "4": 6, "5": 9, "6": 9, "7 to 36": 54}, "modes_that_carry_the_most_heat": [{"branch": 9, "at": "q = (1/15, 0, 1/3)", "equivalent_wavevectors": 12, "frequency_cm-1": 47, "speed_km_per_s": 5.4, "lifetime_ps": 45, "percent_of_heat": 1.7}, {"branch": 9, "at": "q = (2/15, 1/15, 1/3)", "equivalent_wavevectors": 24, "frequency_cm-1": 111, "speed_km_per_s": 4.0, "lifetime_ps": 46, "percent_of_heat": 1.5}, {"branch": 9, "at": "q = (1/15, 1/15, 1/3)", "equivalent_wavevectors": 12, "frequency_cm-1": 78, "speed_km_per_s": 4.9, "lifetime_ps": 41, "percent_of_heat": 1.3}, {"branch": 9, "at": "q = (2/15, 0, 1/3)", "equivalent_wavevectors": 12, "frequency_cm-1": 89, "speed_km_per_s": 4.8, "lifetime_ps": 56, "percent_of_heat": 1.2}, {"branch": 11, "at": "q = (2/15, 1/15, 1/3)", "equivalent_wavevectors": 24, "frequency_cm-1": 112, "speed_km_per_s": 3.9, "lifetime_ps": 36, "percent_of_heat": 1.2}, {"branch": 10, "at": "q = (2/15, 1/15, 1/3)", "equivalent_wavevectors": 24, "frequency_cm-1": 112, "speed_km_per_s": 4.0, "lifetime_ps": 34, "percent_of_heat": 1.2}, {"branch": 10, "at": "q = (2/15, 0, 1/3)", "equivalent_wavevectors": 12, "frequency_cm-1": 90, "speed_km_per_s": 4.7, "lifetime_ps": 58, "percent_of_heat": 1.1}, {"branch": 8, "at": "q = (1/15, 0, 0)", "equivalent_wavevectors": 6, "frequency_cm-1": 47, "speed_km_per_s": 5.5, "lifetime_ps": 46, "percent_of_heat": 1.1}], "heat_capacity_weighted_anharmonic_linewidth_percent_of_frequency": 0.35, "cubic_forces_at_classical_thermal_displacements_percent_of_harmonic": 17, "four_phonon_percent_of_heat_carrying_phonons_scattering": 9, "tunnelling_percent_of_conductivity": 0}, "structure": {"cell": {"a": 3.171, "c": 24.954}, "sites": [["W", "1a", 0, 0, 0], ["W", "2h", "1/3", "2/3", 0.2503], ["Mo", "1b", 0, 0, 0.5], ["S", "2g", 0, 0, 0.1876], ["S", "2g", 0, 0, 0.3129], ["S", "2h", "1/3", "2/3", 0.0626], ["S", "2h", "1/3", "2/3", 0.4376]], "relaxed_in": "r²SCAN+rVV10", "starting_structure": "a calculated one from the Alexandria database"}, "ground_state": {"method": "r²SCAN+rVV10", "program": "dft", "energy_above_hull_meV_per_atom": 0, "magnetic_order": "none"}, "notes_on_the_results": {"notes": ["The conductivity would be 22% higher without four-phonon scattering, and 36% lower in the relaxation-time approximation. The rise without four-phonon scattering is more than those collisions' share suggests, partly since it rests on modes with little other scattering, which are sampled coarsely.", "Our own correction for the longest sound waves, which phono3py's mesh samples poorly, gives 3% of the conductivity.", "In its harmonic spectrum, by frozen waves, a mode at Γ or on the zone's boundary is too soft, beside the calculation's noise, to be sure of its frequency or that it's real.", "The remaining notes are on the crystal's structure and ground state.", "The crystal's relaxation began in space group P3m1 with 12 atoms in the primitive cell, and ended within 0.03 Å of the higher symmetry of space group P-6m2.", "At its size, the gap in r²SCAN+rVV10 is typically 20 to 40% too narrow, by our tests, and can be under half the real one."]}, "run_times": {"this_property": ["Drawing of randomly displaced supercells: 2 s on 4 vCPUs (AMD EPYC).", "r²SCAN+rVV10 single point, 94 runs: from 5 s (36 atoms, 9 k-points) to 28 s (48 atoms, 9 k-points) on 16 vCPUs, summing to 20 min.", "r²SCAN DFPT permittivity and Born charges with their ground state (12 atoms, 162 k-points, 162-point k-mesh for the density and further k-points of its own for the field's response): 23 s on 16 vCPUs (AMD EPYC).", "phono3py and FourPhonon, phonon Boltzmann transport with three-phonon scattering and randomly sampled four-phonon processes, after a fit of force constants to given forces (12 atoms, 675 three-phonon q-points): 3.8 min on 16 vCPUs (Intel Xeon).", "Together these used 6.5 vCPU-hours."]}}